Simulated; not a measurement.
{"reaction": "WO2(OEt)2 → WO2(OEt) + OEt", "what": "Loss of OEt from diethoxodioxotungsten as a radical, in the gas", "ligands": {"OEt": "ethoxo"}, "about": "Each species is calculated as one uncharged molecule in vacuum, in its lowest form found, whatever its form in a real solid, liquid or vapour. Molecules are chosen to fill series, and some have never been made.", "series": ["Loss of OEt from MO2(OEt)2 as a radical, in the gas", "Loss of X from WO2X2 as a radical, in the gas"], "method": {"program": "The DFT code, in Gaussian basis sets, with all electrons and scalar relativity (X2C).", "structures": "Shapes, conformers and spins were searched with the learned potential OrbMol-v2. The lowest few of each spin were then relaxed in PBE0-D3(BJ), which also gave the harmonic vibrations. That used x2c-TZVPPall on C and H, and the energies' basis on other atoms.", "energies": "Single points on those structures, each with a search for lower electronic states, in x2c-TZVPPall (quadruple zeta from K on) with added diffuse functions, and with no counterpoise correction. Open shells are unrestricted, and so is a singlet where that lowers it. Each species has the spin that is lowest in ωB97M-V, which is the main method. ωB97M(2) is a double hybrid. Its second-order term can fail badly for a partly filled d shell, above all in the first row.", "CCSD(T)": "On restricted Hartree–Fock orbitals, in x2c-TZVPPall, plus MP2's change on going to x2c-QZVPPall with added diffuse functions. Hf to Hg instead have cc-pwCVTZ-PP and cc-pwCVQZ-PP, with core potentials. The valence is correlated, with any shells just under it, and the rest is frozen. It isn't extrapolated to a complete basis.", "thermal_terms": "An ideal gas at 1 bar, of rigid rotors with PBE0-D3(BJ)'s unscaled harmonic vibrations. The entropy of modes under about 100 cm⁻¹ is damped by Grimme's formula. Only one conformer counts, so entropies and free energies of floppy molecules are rough. All the methods share these terms, and the spin–orbit shift.", "charges_and_bond_orders": "Intrinsic charges and spin populations come from the DFT code's own form of intrinsic atomic orbitals, and bond orders are Wiberg–Mayer indices in similar orbitals.", "spin_orbit_coupling": "Its shift is that of self-consistent two-component PBE0, in a triple-zeta basis with spin–orbit core potentials on heavy atoms. A light degenerate radical has its first-order lowering instead, and a free F, Cl or Br atom has its hydride's shift plus that lowering (an atom's from the DFT code's built-in PBE atom)."}, "check_against_measurements": "This reaction counts as unchecked, as the check had too few cases like it. On 30 measured transition metals' bond enthalpies (nearly all to F, Cl or methyl, and none of them to Zr or Hf), ωB97M-V is off by a mean of 18 kJ/mol (4.8%), and passes the marks that were set beforehand.", "check_of_the_search": "Of 139 random reactions that were searched again, with 2.5 times the effort and other random starts, 0 of 263 species and 2 of 32 saddles came out over 4 kJ/mol lower. The largest fall in a barrier was 41 kJ/mol (13%). The reaction enthalpies moved by a mean of 0.1 kJ/mol (0.04%). That leaves out 1 whose repeat hadn't ended.", "products_less_reactants": {"enthalpy_at_298_K_kJ_per_mol": {"ωB97M-V": 434.7, "PBE0-D3(BJ)": 429.9, "r²SCAN-D4": 433.9, "ωB97M(2)": 447.6, "CCSD(T)": 449.7}, "agreement": "The 5 values agree on its sign. They span 20 kJ/mol, or 5% of ωB97M-V's.", "its_parts_kJ_per_mol": {"ωB97M-V electronic energy": 451.2, "spin–orbit shift": -1.0, "PBE0-D3(BJ) zero-point energy": -17.6, "heating to 298 K": 2.1}, "PBE0-D3(BJ)_entropy_at_298_K_J_per_mol_K": 190, "ωB97M-V_Gibbs_energy_at_1_bar_kJ_per_mol": {"298 K": 378, "500 K": 337, "700 K": 297}, "D3(BJ)_dispersion's_part_of_PBE0's_value_kJ_per_mol": 11.4}, "the_broken_bond_in_PBE0-D3(BJ)": {"ligand": "OEt", "distances_Å": {"W–O": 1.856}, "bond_order": 0.91, "relaxed_force_constant_N_per_m": 446, "ligand's_intrinsic_charge_e": -0.32, "ligand's_Bader_charge_e": -0.52, "electronic_energy_to_part_the_unrelaxed_fragments_kJ_per_mol": 469, "their_relaxation_afterwards_kJ_per_mol": {"the rest": -15, "the ligand": -8}}, "ceilings_on_the_rate": {"method": "A rough ceiling, as no path was searched: the equilibrium constant, times the rate at which the two products would rejoin if every collision of hard spheres 5 Å across did so, and at most kT/h. A barrier to rejoining, a change of spin or the need to line up makes the real rate lower, perhaps by powers of ten. It's the forward rate alone, in the high-pressure limit, so a small molecule at a reactor's pressure can be far slower, and a surface far faster. The rates aren't checked against measurements, and an error of 10 kJ/mol changes one 8-fold at 300 °C. The methods share their entropies, whose error can be tenfold too, and isn't in the spread.", "200 °C": {"log10_of_the_rate_per_s": {"ωB97M-V": -28.1, "PBE0-D3(BJ)": -27.5, "r²SCAN-D4": -28.0, "ωB97M(2)": -29.5, "CCSD(T)": -29.7}, "spread_across_methods_in_powers_of_ten": 2.2, "in_ωB97M-V": {"set_by": "the products' parting", "ΔH_kJ_per_mol": 434, "log10_of_the_prefactor_of_exp(−ΔH/RT)_per_s": 19.8}}, "300 °C": {"log10_of_the_rate_per_s": {"ωB97M-V": -19.6, "PBE0-D3(BJ)": -19.2, "r²SCAN-D4": -19.6, "ωB97M(2)": -20.8, "CCSD(T)": -21.0}, "spread_across_methods_in_powers_of_ten": 1.8, "in_ωB97M-V": {"set_by": "the products' parting", "ΔH_kJ_per_mol": 433, "log10_of_the_prefactor_of_exp(−ΔH/RT)_per_s": 19.8}}, "400 °C": {"log10_of_the_rate_per_s": {"ωB97M-V": -13.7, "PBE0-D3(BJ)": -13.4, "r²SCAN-D4": -13.7, "ωB97M(2)": -14.7, "CCSD(T)": -14.9}, "spread_across_methods_in_powers_of_ten": 1.5, "in_ωB97M-V": {"set_by": "the products' parting", "ΔH_kJ_per_mol": 432, "log10_of_the_prefactor_of_exp(−ΔH/RT)_per_s": 19.8}}}, "species": [{"species": "WO2(OEt)2", "name": "diethoxodioxotungsten", "formula": "C4H10O4W", "spin": "singlet", "starts_relaxed": {"by the learned potential": 32, "by DFT, until clearly higher": 3}, "in_PBE0-D3(BJ)": {"bonds_to_the_centre": [{"ligand": "O", "count": 2, "distances_Å": {"W–O": 1.706}, "bond_order": 1.73, "relaxed_force_constant_N_per_m": 875, "ligand's_intrinsic_charge_e": -0.65}, {"ligand": "OEt", "count": 2, "distances_Å": {"W–O": 1.856}, "bond_order": 0.91, "relaxed_force_constant_N_per_m": 446, "ligand's_intrinsic_charge_e": -0.32}], "angles_degrees": {"O–W–O": [107, 109, 110]}, "centre's_charge_e": {"intrinsic": 1.93, "Bader": 2.94}, "dipole_moment_D": 3.1, "highest_filled_level_eV": -8.43, "orbital_gap_eV": 7.31, "zero_point_energy_kJ_per_mol": 386.9, "entropy_at_298_K_J_per_mol_K": 480, "strongest_harmonic_infrared_bands_[cm⁻¹,km/mol]": [[939, 110], [995, 207], [1108, 202], [1133, 654], [3050, 109]], "atoms_Å": "W 0.000 0.000 0.000; O -0.577 1.087 1.181; O -0.937 0.228 -1.406; C -2.491 -2.395 0.940; C -1.122 -2.805 0.456; O -0.185 -1.749 0.593; H -2.884 -1.573 0.337; H -3.182 -3.236 0.858; H -2.454 -2.076 1.982; H -1.153 -3.108 -0.594; H -0.733 -3.642 1.041; C 2.808 2.022 1.048; C 2.741 1.382 -0.315; O 1.785 0.335 -0.365; H 3.545 2.828 1.040; H 3.105 1.294 1.804; H 1.842 2.442 1.331; H 3.699 0.935 -0.590; H 2.483 2.116 -1.084"}}, {"species": "WO2(OEt)", "name": "ethoxodioxotungsten", "formula": "C2H5O3W", "spin": "doublet", "⟨S²⟩_in_ωB97M-V": 0.755, "starts_relaxed": {"by the learned potential": 32, "by DFT, until clearly higher": 3}, "in_PBE0-D3(BJ)": {"bonds_to_the_centre": [{"ligand": "O", "count": 2, "distances_Å": {"W–O": 1.703}, "bond_order": 1.81, "relaxed_force_constant_N_per_m": 874, "ligand's_intrinsic_charge_e": -0.64}, {"ligand": "OEt", "count": 1, "distances_Å": {"W–O": 1.851}, "bond_order": 0.94, "relaxed_force_constant_N_per_m": 444, "ligand's_intrinsic_charge_e": -0.31}], "angles_degrees": {"O–W–O": [112, 117, 120]}, "centre's_charge_e": {"intrinsic": 1.58, "Bader": 2.41}, "centre's_intrinsic_spin_population": 1.05, "dipole_moment_D": 4.95, "highest_filled_level_eV": -7.21, "orbital_gap_eV": 3.93, "zero_point_energy_kJ_per_mol": 200.2, "entropy_at_298_K_J_per_mol_K": 391, "strongest_harmonic_infrared_bands_[cm⁻¹,km/mol]": [[568, 37], [997, 219], [1042, 158], [1162, 296], [3056, 38]], "atoms_Å": "W 0.000 0.000 0.000; O -0.924 1.154 -0.845; O -0.170 0.150 1.688; C -0.770 -1.932 -2.897; C -0.212 -2.624 -1.679; O 0.200 -1.710 -0.680; H -1.638 -1.322 -2.638; H -1.081 -2.673 -3.635; H -0.021 -1.286 -3.358; H 0.664 -3.226 -1.931; H -0.952 -3.290 -1.227"}}, {"species": "OEt", "name": "ethoxyl radical", "formula": "C2H5O", "smiles": "CC[O]", "spin": "doublet", "⟨S²⟩_in_ωB97M-V": 0.754}], "run_times": ["search over shapes, conformers and spins, with the learned potential OrbMol-v2, 3 runs (8 to 19 atoms): 22 to 136 s each on 4 vCPUs (AMD EPYC).", "PBE0-D3(BJ) relaxations and vibrations, in the DFT code, 2 runs (11 to 19 atoms): 704 to 750 s each on 8 vCPUs (AMD EPYC).", "single points in four functionals, with PBE0's charges and bond orders, in the DFT code, 2 runs (11 to 19 atoms): 157 to 188 s each on 8 vCPUs (AMD EPYC).", "PBE0-D3(BJ) relaxations and vibrations, in the DFT code (8 atoms): 45 s on 4 vCPUs (AMD EPYC).", "single points in four functionals, with PBE0's charges and bond orders, in the DFT code (8 atoms): 31 s on 4 vCPUs (AMD EPYC).", "PBE0 single points without and with spin–orbit coupling, in the DFT code (19 atoms): 24 s on 8 vCPUs (AMD EPYC).", "CCSD(T) in a triple-zeta basis, and MP2 in a quadruple-zeta one, in the DFT code (19 atoms): 645 s on 32 vCPUs (AMD EPYC).", "PBE0 single points without and with spin–orbit coupling, in the DFT code, 2 runs (8 to 11 atoms): 19 to 79 s each on 4 vCPUs (AMD EPYC).", "CCSD(T) in a triple-zeta basis, and MP2 in a quadruple-zeta one, in the DFT code (11 atoms): 732 s on 16 vCPUs (AMD EPYC).", "CCSD(T) in a triple-zeta basis, and MP2 in a quadruple-zeta one, in the DFT code (8 atoms): 27 s on 8 vCPUs (AMD EPYC).", "PBE0-D3(BJ) single points of the two unrelaxed fragments, in the DFT code (11 atoms): 17 s on 8 vCPUs (AMD EPYC)."]}